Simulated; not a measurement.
{"series": "adsorption of a growth species, as the face changes (reaction: GaCH₃(g) → GaCH₃*; crystal: AlN; cover: H)", "what_changes": "the face", "about": "These values are gathered from the members' own records, and the series may have further members that aren't given here. A pair of members is compared in the methods that have both. The methods disagree on it if two put it in opposite orders, each by more than any stated margin, and it's otherwise too close to tell if one is within that margin. Signs are counted likewise. A percentage is null where the mean size is within the margin. Agreement between methods doesn't show that they're right.", "quantities": [{"quantity": "the adsorption energy, in eV", "methods_and_checks": ["Plane-wave PAW DFT on slabs in the DFT code, with no zero-point terms. A learned potential proposed the structures, r²SCAN+rVV10 converged them, and any other method is a single point on those. This sort of step hasn't been checked against measurements. Where 17 of our saddles' energies from the gas were set against experiments, mostly for small molecules on silicon and metals, r²SCAN+rVV10 was off by 0.38 eV on average (70% of their mean size), and too low in 16. On the same structures the error was 0.30 eV (55%) in rev-vdW-DF2, 0.28 eV (51%) in RPBE. RPBE has no dispersion term, so can put a state that dispersion binds, as it does a large adsorbed molecule, far too high. The methods' agreement is therefore also counted without it."], "members": [{"member": "(000-1), with one top atom in four uncovered", "r²SCAN+rVV10": -1.29, "HSE06-D3(BJ)": -1.37, "rev-vdW-DF2": -1.07, "RPBE": -0.42, "ωB97M-V": -1.17}, {"member": "(0001), with one top atom in four uncovered", "r²SCAN+rVV10": -2.94, "HSE06-D3(BJ)": -2.99, "rev-vdW-DF2": -2.53, "RPBE": -2.06, "ωB97M-V": -2.64}, {"member": "(0001)-2×2 with N adatoms", "note": "Other bonds changed too, so its value isn't this step's."}], "agreement": {"margin": 0.03, "all methods but RPBE": {"on_each_member's_sign": {"agree": 2, "disagree": 0}, "on_each_pair's_order": {"agree": 1, "disagree": 0}}, "all methods": {"on_each_member's_sign": {"agree": 2, "disagree": 0}, "on_each_pair's_order": {"agree": 1, "disagree": 0}}, "HSE06-D3(BJ) against r²SCAN+rVV10": {"on_each_member's_sign": {"agree": 2, "disagree": 0}, "on_each_pair's_order": {"agree": 1, "disagree": 0}, "mean_difference": -0.065, "mean_absolute_difference_as_percent_of_the_mean_size": 3.1, "mean_absolute_difference_in_changes_between_members_as_percent_of_their_mean_size": 1.8}, "rev-vdW-DF2 against r²SCAN+rVV10": {"on_each_member's_sign": {"agree": 2, "disagree": 0}, "on_each_pair's_order": {"agree": 1, "disagree": 0}, "mean_difference": 0.315, "mean_absolute_difference_as_percent_of_the_mean_size": 14.9, "mean_absolute_difference_in_changes_between_members_as_percent_of_their_mean_size": 11.5}, "ωB97M-V against r²SCAN+rVV10": {"on_each_member's_sign": {"agree": 2, "disagree": 0}, "on_each_pair's_order": {"agree": 1, "disagree": 0}, "mean_difference": 0.21, "mean_absolute_difference_as_percent_of_the_mean_size": 9.9, "mean_absolute_difference_in_changes_between_members_as_percent_of_their_mean_size": 10.9}, "RPBE against r²SCAN+rVV10": {"on_each_member's_sign": {"agree": 2, "disagree": 0}, "on_each_pair's_order": {"agree": 1, "disagree": 0}, "mean_difference": 0.875, "mean_absolute_difference_as_percent_of_the_mean_size": 41.4, "mean_absolute_difference_in_changes_between_members_as_percent_of_their_mean_size": 0.6}}}]}